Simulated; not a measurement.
{"formula": "BaAg2O2", "space_group": "I4_1/amd", "property": "point defect", "of": {"defect": "Sr on Ag's site"}, "method": {"name": "r²SCAN supercell at one k-point, searched from several starting structures in PBEsol, corrected for its size, and set against HSE06's band edges", "program": "VASP 6.6.1, with our DFT code for the band edges and the permittivity, and pydefect 0.10.1 for the correction"}, "notes": ["Charges from +1 to −1 were calculated, in a supercell of 50 atoms whose images lie 10.7 Å apart. There, at one mean-value k-point, away from Γ, VASP relaxed eight defect structures with PBEsol, and then, with r²SCAN, the best at each charge that the defect held. A relaxation stops, often at its first step in the second functional, once it is predicted to gain under 4 meV more in the first or 8 meV in the second, and that gain is counted. One that runs out of steps may have up to 50 meV left. The size correction (after Kumagai and Oba) uses a static permittivity of 10.4 to 19.9 by axis.", "This Sr has its usual valence at a charge of +1, so at −1 the last electrons may be trapped on the host's atoms beside it. Only the nearest neighbours are listed, so longer bonds may be left out.", "The remaining notes are on the crystal's structure and ground state.", "r²SCAN puts Cu's and Ag's filled d levels too high, so such a compound's gap is typically 0.8 to 1.5 eV too narrow, and can close."], "caution": "Some of these results are doubtful; see the notes after them.", "values": {"stable_charges": null, "transition_levels": null, "formation_energy_with_fermi_level_at_valence_band_top_eV": null, "formation_energy_with_fermi_level_in_mid_gap_eV": null}, "structure": {"origin_choice": 2, "cell": {"a": 5.856, "c": 10.813}, "sites": [["Ag", "8c", 0, 0, 0], ["Ba", "4b", 0, 0.25, 0.375], ["O", "8e", 0, 0.25, 0.1363]], "relaxed_in": "r²SCAN", "starting_structure": "a calculated one from the Materials Project"}, "ground_state": {"method": "r²SCAN", "program": "our DFT code", "energy_above_hull_meV_per_atom": 17, "magnetic_order": "none"}, "notes_on_the_results": {"notes": ["The band edges are HSE06's, by our DFT code, 3.1 eV apart. Aligned by the mean electrostatic potential, HSE06's valence-band top lies 0.65 eV below r²SCAN's, and its conduction-band bottom 0.27 eV above r²SCAN's, whose gap is 2.13 eV with the supercell's settings. Unless it is said below, a deep level stays put while those edges move, so its depth changes by that edge's shift.", "The defect's levels aren't settled, since at a charge of −1 the whole cell rearranged. Started from the same rearrangement, the perfect supercell gains nothing that matters in PBEsol, so the rearrangement is the defect's own, and reaches too far for this cell.", "The study goes on without counting those runs of the defect, so none of the numbers below is settled. As the Fermi level rises through the gap, the defect's charge goes from +1 to −1. (+1/−1) lies 2.75 eV above the valence-band top and 0.31 eV below the conduction-band bottom. It takes more than one electron at once (negative U), and there the charge 0 lies 0.27 eV higher by a hydrogen-like estimate. A missing state could only deepen the donor level.", "At a charge of +1, it has 4 O at 2.33 to 2.59 Å, where Ag had 2 O at 2.08 Å, and lies 0.7 Å off the site. At a charge of −1, it has 4 O at 2.32 to 2.74 Å, where Ag had 2 O at 2.08 Å, and lies 0.8 Å off the site, and one O atom has moved 1.5 Å towards the defect's site.", "Formation energy, not settled: 2.01 eV with the Fermi level in mid-gap (0.48 eV at the valence-band top and 2.91 eV at the conduction-band bottom), with chemical potentials, counted from the elements at 0 K, of −5.29 eV for Sr and 0.00 eV for Ag, in equilibrium with elemental Ag, solid BaAgO₂ from the Materials Project, solid Ba₂AgO₃ (structure by analogy) and solid Sr₂AgO₃ (structure by analogy). By these energies the crystal can't form from O₂ at 1000 K and 1 bar (−1.10 eV for O), so, of the growths that its competing phases allow, the one that needs the least of that gas is taken, whether or not it is the best. These energies put the crystal 17 meV per atom above its competing phases of other formulas, which is within the functional's error, so it is taken as level with them, which narrows the chemical potentials' range or fixes them.", "At a charge of −1 at least one starting structure didn't settle, or rearranged the whole cell, and is left out.", "These further numbers aren't settled. Another state at a charge of −1 isn't counted, since the whole cell rearranged. If it is counted, then by r²SCAN's own states, at +1 and −1, (+1/−1) lies 0.52 eV below the conduction-band bottom."], "on_the_method": {"known_error": "Twenty donors' levels were 0.15 eV from measured ones on average, but the seven deeper than 0.1 eV were 0.4 off and the worst 1.4; formation energies were 0.5 eV off for Schottky and Frenkel pairs, nearly all in halides, and a like calculation of neutral oxygen vacancies was 0.8 eV off."}}, "run_times": {"this_property": ["Our DFT code, r²SCAN single point (10 atoms, 75 k-points): 5 s on 4 vCPUs (Intel Xeon Platinum 8488C).", "Our DFT code, HSE06 single point (10 atoms, 75 k-points): 20 s on 16 vCPUs (AMD EPYC).", "Our DFT code, r²SCAN single point with band energies (10 atoms, 5×5×5 k-mesh, bands at 4 k-points): 8 s on 4 vCPUs (AMD EPYC).", "Our DFT code, r²SCAN DFPT Γ-point phonons, permittivity and Born charges with their ground state (10 atoms, 75 k-points, further k-points of its own for the field's response): 18 s on 16 vCPUs (AMD EPYC).", "pydefect, finite-size charge corrections, 8 runs: 2 to 3 s each on 4 vCPUs (AMD EPYC), summing to 20 s.", "Its runs, timed or not, include those on the perfect crystal, and any on an element, but not those behind its hull of competing phases."]}}